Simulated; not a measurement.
{"property": "binding of a point defect to a dislocation", "host": "SiC", "host_structure": "zinc-blende", "dislocation": "90° Shockley partial", "burgers_vector": "1/6⟨112⟩, 1.78 Å long", "line": "⟨110⟩", "glide_plane": "{111}", "core": "C core", "form": "glide set, with the double-period reconstruction", "defect": "O in place of C", "series": ["Substitutes for C, and its vacancy, at the 90° Shockley partial (C core; double period) in 3C-SiC, by defect", "O in place of C at the dislocations of 3C-SiC, by dislocation"], "definition": "The defect's energy in the perfect crystal less that at its best place found at the core, each over the same cell without it, so that a positive value means attraction. The defect is defined by the atoms added and removed, and may take any shape. The main value has the Fermi level at the middle of each method's own gap, and on each side the charge that HSE06 makes stable there, among those found. The cores' own bands keep their filling.", "cell": "A periodic cell of 576 atoms, 12.3 Å long along the line, has two straight dislocations of opposite sign, joined by a ribbon of intrinsic stacking fault. Each lies 15 Å from the nearest other, and the cell was strained to cancel its mean stress, except along the line. The two cores are chemically unlike. One dislocation takes the defect.", "method": "Plane-wave PAW DFT in our DFT code, at 0 K, with no vibrations or spin–orbit coupling. Every run has a cutoff of 330 eV (the middle of its fade, and below the program's default for many elements) and Gaussian smearing of 0.01 eV. r²SCAN relaxed the structures, at its own lattice. The values in HSE06 and a dielectric-dependent r²SCAN hybrid (15.3% exact exchange, which is 1/ε∞ in r²SCAN) are single points on those. Each supercell's energy follows our DFT code's search for lower electronic states, magnetic ones included. The reference is a perfect supercell of 576 atoms with the same length along the line. Forces are under 0.02 eV/Å, at the k-point (¼, ¼, ¼). Charged cells have Kumagai and Oba's correction, with r²SCAN's static permittivity (a mean of 9.8), and the two cells are aligned by the potential at the atoms farthest from the cores. A charge counts only where our own test finds its carriers bound to the defect, and not spread through the cell or along a core. A carrier that only a hybrid's own relaxation would trap is missed.", "search": "At the core the learned potential PET-MAD made 66 relaxations, from unlike sites and from random leaps. At each charge of the main search another learned potential relaxed 46 starts. DFT relaxed 18 structures: the lowest of those and some sites picked for their strain or bonding, and at other charges its own lowest and some with a bond opened, and some for their likeness to the crystal's best. The perfect crystal was searched likewise, with 9 in DFT.", "known_errors": "This kind of calculation missed its small check against measurements. In Si, r²SCAN binds neutral O 44% and neutral B 90% more strongly than measured, and neutral Au 53% more weakly, though measurements average over sites. A weaker check of sites, mostly against images of nitride alloys, passed with 9 of 10: in eight cases in GaN, AlN and diamond (four from one experiment) r²SCAN puts the solute on the observed side of the core, as its size alone would, and in GaN it picks the dislocation that gathers more Al, but not the one that gathers more Mg. Binding energies in other hosts, and the charge levels, are unchecked. In 15 repeats, a cell with 1.8 times the atoms changed r²SCAN's binding by 0.025 eV (3%) on average, and by up to 0.08 eV (20%) for a charged dopant in GaAs. In 5, a longer line changed it by 0.016 eV (1%) on average. In 29 random cases, two searches from different seeds, one twice as wide and neither with exchanges of atoms, gave main values within 0.05 eV in 25. For a vacancy and an interstitial in SiC they differed by 0.6 and 0.7 eV (19 and 66%). In 6 cases the energy at some charge differed by over 0.1 eV, so the other charges and the levels are less sure. On 67 bindings in 14 semiconductors, r²SCAN in VASP differed by 0.024 eV (2%) on average, and at most by 0.18 eV (43%), for Cu in InP. That leaves out five in which VASP ended in another spin state, and those in which it gave no value. In 58 tests of r²SCAN, PBEsol and RPBE on small cells, these settings gave forces within 0.5% of those at 600 eV with the default cores.", "charge": {"at_the_core": 0, "in_the_perfect_crystal": 2}, "binding_energy_eV": {"r²SCAN": 2.19, "HSE06": 1.75, "dielectric-dependent r²SCAN hybrid": 2.09}, "agreement": "All find attraction. They span 0.44 eV, or 22% of their mean size.", "by_charge": {"+2": {"r²SCAN at the core": "3 Si at 1.80–1.91 Å, 0.0 μB, and metastable, as freeing carriers to a band gains 0.51 eV", "r²SCAN in the perfect crystal": "4 Si at 2.00–2.01 Å, 0.0 μB"}, "+1": {"r²SCAN at the core": "3 Si at 1.82–1.84 Å, 1.0 μB", "r²SCAN in the perfect crystal": "4 Si at 2.00–2.02 Å, 1.0 μB", "binding_eV": {"r²SCAN": 2.4, "HSE06": 2.28}}, "0": {"r²SCAN at the core": "3 Si at 1.73–1.93 Å, 0.0 μB", "r²SCAN in the perfect crystal": "4 Si at 2.01–2.03 Å, 0.0 μB", "binding_eV": {"r²SCAN": 3.59, "HSE06": 3.59}}, "−1": {"r²SCAN at the core": "3 Si at 1.74–1.93 Å, 1.0 μB, but not stable while the clean core is neutral, so the core itself may hold these carriers", "r²SCAN in the perfect crystal": "not calculated"}, "−2": {"r²SCAN at the core": "leaves electrons in a band", "r²SCAN in the perfect crystal": "leaves electrons in a band"}}, "charge_levels": {"about": "Transitions between the charges that count, in eV above the perfect crystal's valence edge, so with no shallow, hydrogen-like ones. HSE06 has only the charges that r²SCAN makes stable in or near its gap, at the core or in the crystal. The core's are given only within the window in which the clean core stays neutral, as judged by the clean array's bands and by opening a bond to trap two carriers.", "r²SCAN": {"crystal's_gap": 1.72, "in_the_perfect_crystal": {"+2/+1": 1.43, "+1/0": 1.69}, "window": [0.52, 1.72], "at_the_core": "none found", "binding_eV_with_the_Fermi_level_at_the_window's_ends": [1.51, 3.59]}, "HSE06": {"crystal's_gap": 2.23, "in_the_perfect_crystal": {"+2/+1": 1.88, "+1/0": 2.18}, "window": [0.55, 2.23], "at_the_core": {"+1/0": 0.87}, "binding_eV_with_the_Fermi_level_at_the_window's_ends": [0.94, 3.59]}}, "by_place": {"about": "r²SCAN's binding at each unlike place that it relaxed, with the charge 0 there and in the perfect crystal.", "columns": ["x from the core's middle (Å)", "y", "the clean site's volume (% over the crystal's)", "nearest atoms", "binding (eV)"], "rows": [[0.1, -0.2, -5.6, "3 Si at 1.73–1.93 Å", 3.59], [0.1, -0.2, -4.4, "3 Si at 1.74–1.94 Å", 3.57], [-2.6, -0.1, -2.4, "3 Si at 1.79–1.83 Å", 2.88], [2.8, -0.1, -2.1, "3 Si at 1.78–1.85 Å", 2.88], [0.8, 2.2, 7.3, "2 Si at 1.66 Å", 1.01], [-1.6, -2.7, -8.1, "3 Si at 1.79–1.81 Å", 0.37], [-7.1, 7.9, 0.3, "3 Si at 1.89–1.90 Å", -0.06, "between the dislocations"]]}, "structures_in_r²SCAN": {"about": "Of the main states. Atoms are given in Å from the guest, with z along the line, and at the core y normal to {111}. The crystal's nearest neighbours are 1.89 Å apart. A Löwdin charge depends on its basis, and suits only a comparison of the two places.", "clean_core": {"period_ang": 6.16, "in_6.16_ang_of_line": {"rings_of_3_4_5_or_7_atoms": {"5": 4, "7": 8}, "atoms_without_their_four_usual_neighbours": {"C bonded to 1 C and 3 Si": 4}}, "shortest_and_longest_bonds_ang": {"Si–C": [1.82, 2.01], "C–C": [1.68, 1.69]}, "least_and_greatest_bond_angle_deg": [92, 136]}, "at_the_core": {"ang_from_the_core's_middle": 0.3, "side": "level with its middle", "clean_site's_Voronoi_volume_percent_over_the_crystal's": -5.6, "clean_site's_neighbours": {"C": 1, "Si": 3}, "electron's_potential_energy_at_the_clean_site_over_the_far_atoms'_eV": -0.88, "nearest_atoms": "3 Si at 1.73–1.93 Å", "ang_off_its_site": 0.82, "host_atoms_that_moved_over_0.3_bonds": 0, "Lowdin_charge_e": -0.73, "moment_added_to_the_cell_muB": 0.0, "atoms": ["O 0.00 0.00 0.00", "Si 0.45 0.84 -1.45", "Si -0.05 -1.75 0.00", "Si -0.24 0.76 1.76", "C -2.17 0.20 1.42", "C 2.16 0.24 1.55", "C -0.64 0.08 -2.64", "C 2.22 0.25 -1.59", "C -2.16 0.10 -1.87", "C 0.74 -2.27 1.58", "C 0.79 -2.35 -1.52", "C -1.77 -2.33 -0.07", "Si -2.89 0.85 -0.17", "C -0.01 2.66 1.55", "C 0.09 2.72 -1.50", "Si 3.01 0.89 0.00", "Si 2.46 -1.60 1.54", "Si 2.48 -1.64 -1.56", "Si -2.53 -1.66 1.48"]}, "in_the_perfect_crystal": {"nearest_atoms": "4 Si at 2.00–2.01 Å", "ang_off_its_site": 0.0, "host_atoms_that_moved_over_0.3_bonds": 0, "Lowdin_charge_e": -0.68, "moment_added_to_the_cell_muB": 0.0, "charge_correction_eV": 0.39, "atoms": ["O 0.00 0.00 0.00", "Si -0.94 0.67 -1.63", "Si -0.94 0.67 1.64", "Si 0.00 -2.01 0.00", "Si 1.90 0.67 0.00", "C -2.65 -0.01 -1.52", "C -0.88 2.50 -1.52", "C -2.65 -0.01 1.53", "C -0.88 2.50 1.53", "C -1.77 -2.50 0.00", "C 0.01 -0.01 -3.06", "C 0.89 -2.50 -1.53", "C 1.76 2.50 0.00", "C 2.65 -0.01 -1.53", "C 0.89 -2.50 1.54", "C 2.65 -0.01 1.54", "C 0.01 -0.01 3.06"]}}, "run_times": ["r²SCAN relaxation of the host alone in the dipole's cell, with a search for lower electronic states, in our DFT code (576 atoms): 19 s on one H100.", "a search of a defect's sites and shapes, with the learned potential PET-MAD, 2 runs (576 atoms): 303 to 419 s each on 16 vCPUs (AMD EPYC).", "r²SCAN relaxation of the defect in the dipole's cell, with a search for lower electronic states, in our DFT code, 18 runs (576 atoms): 18 to 105 s each on one H100.", "relaxations with a learned potential, and not DFT, 9 runs (576 atoms): 6 to 15 s each on one shared H100.", "r²SCAN relaxation of the host after the guest has left, in the dipole's cell, with a search for lower electronic states, in our DFT code, 3 runs (576 atoms): 19 to 21 s each on one H100.", "HSE06 single point of the defect in the dipole's cell, with a search for lower electronic states, in our DFT code, 3 runs (576 atoms): 30 to 31 s each on one H100.", "HSE06 single point of the host alone in the dipole's cell, with a search for lower electronic states, in our DFT code (576 atoms): 29 s on one H100.", "r²SCAN relaxation of carriers that the clean core traps, in the dipole's cell, with a search for lower electronic states, in our DFT code, 2 runs (576 atoms): 24 to 63 s each on one H100.", "dielectric-dependent r²SCAN hybrid single point of the defect in the dipole's cell, with a search for lower electronic states, in our DFT code (576 atoms): 40 s on one H100.", "dielectric-dependent r²SCAN hybrid single point of the host alone in the dipole's cell, with a search for lower electronic states, in our DFT code (576 atoms): 43 s on one H100.", "r²SCAN relaxation of the host alone in the perfect supercell, with a search for lower electronic states, in our DFT code (576 atoms): 245 s on 16 vCPUs (AMD EPYC).", "r²SCAN relaxation of the defect in the perfect supercell, with a search for lower electronic states, in our DFT code, 9 runs (576 atoms): 18 to 31 s each on one H100.", "HSE06 single point of the defect in the perfect supercell, with a search for lower electronic states, in our DFT code, 3 runs (576 atoms): 29 to 31 s each on one H100.", "HSE06 single point of the host alone in the perfect supercell, with a search for lower electronic states, in our DFT code (576 atoms): 29 s on one H200.", "dielectric-dependent r²SCAN hybrid single point of the defect in the perfect supercell, with a search for lower electronic states, in our DFT code (576 atoms): 39 s on one H100.", "dielectric-dependent r²SCAN hybrid single point of the host alone in the perfect supercell, with a search for lower electronic states, in our DFT code (576 atoms): 36 s on one H200."]}